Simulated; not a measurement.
{"formula": "V5O9", "space_group": "P-1", "property": "relaxed structure and ground state", "method": {"name": "vdW-DF3-opt2", "program": "VASP 6.6.1", "in_general": "The crystal is relaxed with density functional theory in VASP, a plane-wave PAW code, using vdW-DF3-opt2, a nonlocal van der Waals functional, with spin. DFT starts from a learned potential's guess (PET-MAD or PET-OMat) where that lies near the starting structure, and from the starting structure too where the guess goes far. A few collinear magnetic orders are tried wherever a moment survives, and the relaxation keeps the starting symmetry unless such an order lowers it. All this is at 0 K, for perfectly ordered crystals, without zero-point energy, spin–orbit coupling or a Hubbard U. VASP gives the energies, forces and stresses, and our own optimiser moves the atoms and the cell, with the stress corrected for the finite cutoff.", "caveats": ["This functional's exchange is a GGA's, which makes a magnetic insulator's gap far too narrow, or closes it. In our test rev-vdW-DF2 gave NiCl₂ 1.0 eV, where HSE06 gave 4.2.", "The ground state's runs didn't search the filling of the open d or f shell, so a state of lower energy, perhaps with a gap, may have been missed."]}, "notes": ["This functional's exchange is a GGA's, which makes a magnetic insulator's gap far too narrow, or closes it. In our test rev-vdW-DF2 gave NiCl₂ 1.0 eV, where HSE06 gave 4.2."], "values": {"volume_Å3_per_atom": 9.94, "density_g_per_cm3": 4.76, "formation_energy_eV_per_atom": -2.556, "band_gap_eV": 0.0, "magnetic_order": "ferromagnetic", "net_spin_moment_μB_per_formula_unit": 7.0, "largest_atomic_spin_moment_μB": 1.2}, "structure": {"cell": {"a": 5.461, "b": 7.003, "c": 8.346, "alpha": 69.2, "beta": 75.23, "gamma": 70.88}, "sites": [["V", "1a", 0, 0, 0], ["V", "1c", 0, 0.5, 0], ["V", "2i", 0.2836, 0.1719, 0.5798], ["V", "2i", 0.28, 0.6749, 0.5753], ["V", "2i", 0.3416, 0.6652, 0.205], ["V", "2i", 0.3451, 0.1609, 0.2056], ["O", "2i", 0.0268, 0.6873, 0.7599], ["O", "2i", 0.0637, 0.7034, 0.419], ["O", "2i", 0.0868, 0.6934, 0.079], ["O", "2i", 0.2601, 0.9654, 0.138], ["O", "2i", 0.2839, 0.9897, 0.8004], ["O", "2i", 0.3089, 0.9706, 0.4591], ["O", "2i", 0.375, 0.3499, 0.978], ["O", "2i", 0.409, 0.3506, 0.3225], ["O", "2i", 0.4135, 0.3667, 0.6345]], "relaxed_in": "vdW-DF3-opt2", "starting_structure": "a measured one from the Crystallography Open Database", "before_relaxation": {"space_group": "P-1", "cell": {"a": 5.472, "b": 7.002, "c": 8.352, "alpha": 69.5, "beta": 75.09, "gamma": 71.01}, "sites": [["V", "1a", 0, 0, 0], ["V", "1c", 0, 0.5, 0], ["V", "2i", 0.2776, 0.1763, 0.5753], ["V", "2i", 0.2829, 0.6731, 0.5795], ["V", "2i", 0.3466, 0.6634, 0.203], ["V", "2i", 0.35, 0.1549, 0.208], ["O", "2i", 0.0272, 0.6879, 0.7593], ["O", "2i", 0.063, 0.7005, 0.4184], ["O", "2i", 0.085, 0.6939, 0.0793], ["O", "2i", 0.2566, 0.9657, 0.1373], ["O", "2i", 0.2822, 0.9892, 0.8004], ["O", "2i", 0.3109, 0.9667, 0.4596], ["O", "2i", 0.3743, 0.3509, 0.977], ["O", "2i", 0.4056, 0.3499, 0.3226], ["O", "2i", 0.4173, 0.3655, 0.6333]]}}, "measured": ["Measured at an unlisted temperature: a = 5.472 Å, b = 7.002 Å, c = 8.352 Å, α = 69.50°, β = 75.09° and γ = 71.01° (Journal of Solid State Chemistry, 1991; COD 1008536). The relaxed volume is 0.5% smaller. In the measured cell, the relaxed fractional coordinates put every atom within 0.06 Å of its measured place."], "notes_on_the_results": {"notes": ["Relaxed V₅O₉: space group P-1, 28 atoms in the primitive cell, 9.94 Å³ per atom, 4.76 g/cm³", "Neighbours: V1, V2, V3, V4, V5 and V6 have 6 O at 1.80 to 2.13 Å [VO₆ octahedron, uneven bonds, angles 77 to 106°]. O1, O2, O3, O4, O5 and O7 have 3 V at 1.80 to 2.06 Å. O6 and O9 have 4 V at 1.95 to 2.12 Å. O8 has 4 V (2 at 2.02, 1 at 2.06 and 1 at 2.13 Å). The shortest V–V distance is 2.76 Å.", "Formation energy: −2.556 eV per atom, from bcc V (space group Im-3m) and O₂ molecules.", "Magnetism: ferromagnetic, with a net moment of 7.00 μB per formula unit (μ₀M = 0.586 T). The moments within atomic spheres, whose radii are about 0.4 of each atom's shortest bond and so grow with it, are V1 1.17, V2 1.20, V3 0.97, V4 1.04, V5 1.07, V6 1.14, O1 −0.07, O2 −0.06, O3 −0.05, O4 −0.07, O5 −0.06, O7 −0.06 μB.", "This is the lowest state found from 23 collinear starts (one more did not converge). On the structure relaxed from parallel spins, rougher runs with fewer k-points give the states these energies in meV per V, by the share of pairs that are opposed: parallel, 0; all of V3–V4 at 2.76 Å, none of V3–V6 at 2.92 Å, none of V4–V5 at 2.99 Å, none of V2–V4 at 3.43 Å, none of V4–V6 at 3.47 Å and none of V2–V5 at 3.57 Å, +25; none of V3–V4 at 2.76 Å, all of V3–V6 at 2.92 Å, none of V4–V5 at 2.99 Å, none of V2–V4 at 3.43 Å, none of V4–V6 at 3.47 Å and none of V2–V5 at 3.57 Å, +36. With each relaxed and with the full k-points, the best other state lies 21 meV per V higher. The list leaves out further states, from +39 up.", "Band gap (vdW-DF3-opt2): none, so it is a metal. The density of states at the Fermi level, averaged over about 0.1 eV, is 0.49 per eV per atom. Its spin polarisation is 100%, in favour of the majority spin. It is a half-metal: the minority spin has a gap of 2.65 eV, with the Fermi level 2.51 eV above the gap's lower edge."]}, "run_times": {"this_calculation": ["The learned potential PET-OMat, first guess at the structure, which DFT may not use (28 atoms): 11 s on 4 vCPUs (AMD EPYC).", "VASP, vdW-DF3-opt2 single point, 31 runs: from 3.6 min (28 atoms, 60 k-points, light settings) to 4.0 h (56 atoms, 30 k-points, spin-polarised, light settings) on 32 vCPUs, summing to 24 h.", "The learned potential PET-OMat, finite-difference Hessian to precondition DFT's relaxation, 5 runs: from 17 s (28 atoms) to 25 s (56 atoms) on 4 vCPUs (AMD EPYC), summing to 1.9 min.", "VASP, vdW-DF3-opt2 relaxation, 4 runs (spin-polarised): from 52 min (28 atoms, 90 k-points, 7 steps) to 5.8 h (56 atoms, 40 k-points, 10 steps) on 32 vCPUs (AMD EPYC), summing to 16 h.", "VASP, vdW-DF3-opt2 single point, with its SCF unconverged, 2 runs (28 atoms, 60 k-points, spin-polarised, light settings): 70 to 90 min each on 32 vCPUs (AMD EPYC).", "VASP, check of an input that wasn't run, unfinished: 1 s on 32 vCPUs (AMD EPYC).", "VASP, vdW-DF3-opt2 relaxation, unfinished (56 atoms, 96 k-points, spin-polarised): 10 h on 32 vCPUs (AMD EPYC).", "VASP, vdW-DF3-opt2 single point with band energies (28 atoms, 192 k-points, bands at 304 k-points, spin-polarised): 2.0 h on 32 vCPUs (AMD EPYC).", "Together these used 1765 vCPU-hours."]}}